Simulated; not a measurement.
{"formula": "Ca4Al2Si2O11", "space_group": "C2", "property": "Seebeck coefficient against doping and temperature", "of": {"carriers": "electrons"}, "method": {"name": "Boltzmann equation at a constant relaxation time, on HSE06's bands with spin–orbit coupling, as our own script fitted them to its levels and r²SCAN's", "program": "The DFT code and BoltzTraP2 26.3.1"}, "notes": ["BoltzTraP2 interpolated the bands from 437 k-points that symmetry leaves distinct, and misses further points near the edges by about 2 meV.", "Each mass is that of one parabolic band with as many electrons and the same conductivity or Seebeck coefficient.", "The values without an axis are for grains of all orientations side by side. In so low a symmetry the axes are the conductivity's principal ones, which are found anew at each doping and temperature.", "While one sign of carrier conducts, the coefficient depends on how the relaxation time changes with energy, and not on its length. The second set of values has scattering in proportion to the density of states, which in doped crystals missed measurements by more, nearly always falling short, and sometimes had the wrong sign.", "The highest power factor is sought among the dopings of 10¹⁷ to 10²¹ per cm³ that give the coefficient the carriers' own sign, and leave the Fermi level within 0.5 eV of the gap.", "Doping only moves the Fermi level in the static crystal's bands, which is crude at 10²¹ per cm³. Phonon drag and polarons are left out, and whether the crystal can be so doped or so heated isn't calculated.", "The remaining notes are on the crystal's structure and ground state.", "The gap in r²SCAN is typically 20 to 30% too narrow, by our tests."], "caution": "Some of these results are doubtful; see the notes after them.", "values": {"net_doping_per_cm3": [1e+18, 1e+19, 1e+20, 1e+21], "seebeck_coefficient_microvolt_per_K": {"300 K": [-394, -205, -65, null], "600 K": [-487, -292, -122, null], "900 K": [-544, -348, -167, null]}, "seebeck_coefficient_with_scattering_by_density_of_states_microvolt_per_K": {"300 K": [-343, -159, -39, null], "600 K": [-433, -240, -78, null], "900 K": [-486, -291, -115, null]}, "seebeck_coefficient_by_axis_microvolt_per_K": {"best conducting": {"300 K": [-394, -204, -68, null], "600 K": [-492, -297, -124, null], "900 K": [-550, -353, -172, null]}, "second": {"300 K": [-396, -207, -63, null], "600 K": [-487, -292, -125, null], "900 K": [-550, -354, -177, null]}, "third": {"300 K": [-393, -202, -64, null], "600 K": [-480, -285, -113, null], "900 K": [-528, -331, -144, null]}}, "conductivity_over_relaxation_time_1e18_per_ohm_m_s": {"300 K": [0.059, 0.59, 5.5, null], "600 K": [0.056, 0.56, 5.3, null], "900 K": [0.054, 0.53, 5.1, null]}, "conductivity_over_relaxation_time_by_axis_1e18_per_ohm_m_s": {"best conducting": {"300 K": [0.064, 0.63, 6.3, null], "600 K": [0.062, 0.62, 6.1, null], "900 K": [0.061, 0.6, 5.9, null]}, "second": {"300 K": [0.064, 0.63, 5.8, null], "600 K": [0.06, 0.6, 5.6, null], "900 K": [0.058, 0.58, 5.6, null]}, "third": {"300 K": [0.05, 0.5, 4.4, null], "600 K": [0.046, 0.46, 4.2, null], "900 K": [0.042, 0.42, 3.8, null]}}, "fermi_level_above_the_conduction_band_bottom_eV": {"300 K": [-0.05, 0.02, 0.16, null], "600 K": [-0.16, -0.04, 0.14, null], "900 K": [-0.29, -0.11, 0.11, null]}, "conductivity_mass_in_electron_masses": {"300 K": [0.48, 0.48, 0.52, null], "600 K": [0.5, 0.5, 0.53, null], "900 K": [0.52, 0.53, 0.55, null]}, "seebeck_mass_in_electron_masses": {"300 K": [0.46, 0.46, 0.48, null], "600 K": [0.48, 0.48, 0.49, null], "900 K": [0.49, 0.5, 0.51, null]}, "highest_power_factor_over_relaxation_time_1e10_W_per_m_K2_s": {"300 K": 2.8, "600 K": 7.8, "900 K": 15}, "doping_at_that_power_factor_per_cm3": {"300 K": 3e+19, "600 K": 9e+19, "900 K": 3e+20}, "seebeck_coefficient_at_that_power_factor_microvolt_per_K": {"300 K": -127, "600 K": -131, "900 K": -110}, "gap_of_these_bands_eV": 6.56}, "structure": {"cell": {"a": 9.146, "b": 5.206, "c": 9.125, "beta": 109.52}, "sites": [["Ca", "2a", 0, 0, 0], ["Ca", "2b", 0, 0.5685, 0.5], ["Ca", "4c", 0.2382, 0.5061, 0.2215], ["Al", "4c", 0.1277, 0.507, 0.8793], ["Si", "4c", 0.1095, 0.0157, 0.3389], ["O", "2a", 0, 0.5334, 0], ["O", "4c", 0.0163, 0.7931, 0.7535], ["O", "4c", 0.0203, 0.2893, 0.2812], ["O", "4c", 0.1662, 0.9541, 0.5193], ["O", "4c", 0.2249, 0.2251, 0.9906], ["O", "4c", 0.2483, 0.9957, 0.2622]], "relaxed_in": "r²SCAN", "starting_structure": "a calculated one from the Materials Cloud three-dimensional crystals database, as copied in the data set Massive Atomic Diversity"}, "ground_state": {"method": "r²SCAN", "program": "dft", "energy_above_hull_meV_per_atom": 34, "magnetic_order": "none"}, "notes_on_the_results": {"notes": ["The bands are r²SCAN's, corrected by a fit to HSE06's own levels at 41 k-points. Near the edges the fit misses a point that is left out of it by about 7 meV, on average.", "The bands have a gap of 6.56 eV, against a gap of 5.57 eV in r²SCAN with spin–orbit coupling.", "Within 0.3 eV of their bottom, the conduction bands have minima at Γ (one valley).", "A null Seebeck coefficient at one doping is where the Fermi level would lie over 0.5 eV beyond the gap, which wasn't calculated."], "on_the_method": {"known_error": "In our only tests with gaps over 1 eV in r²SCAN, on three oxides and TiCoSb, whose gaps reach 2.2 eV, it fell short of all 14 measured coefficients, typically by a third."}}, "run_times": {"this_property": ["r²SCAN+SOC single point with band energies, 8 runs (19 atoms, 64 k-points): from 21 s (bands at 11 k-points) to 85 s (bands at 116 k-points) on 16 vCPUs (AMD EPYC), summing to 7.5 min.", "Gaussian-process model of a hybrid's correction to the bands, 3 runs: 4 to 6 s each on 4 vCPUs (Intel Xeon), summing to 15 s.", "HSE06+SOC single point with band energies, 2 runs (19 atoms, 24 k-points, light settings): 4.0 min (bands at 12 k-points) and 5.0 min (bands at 18 k-points) on 16 vCPUs (AMD EPYC).", "BoltzTraP2, band interpolation and Boltzmann transport (19 atoms, 24 bands, 437 irreducible k-points): 11 s on 4 vCPUs (Intel Xeon).", "BoltzTraP2, band interpolation and search for valleys (19 atoms, 24 bands, 437 irreducible k-points): 4 s on 4 vCPUs (Intel Xeon).", "Together these used 4.5 vCPU-hours."]}}